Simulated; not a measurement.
{"formula": "Cs2ZnGe3Te8", "space_group": "P2_12_12_1", "property": "relaxed structure and ground state", "method": {"name": "PBEsol", "program": "dft", "in_general": "The crystal is relaxed with density functional theory in a plane-wave PAW code, using PBEsol, a GGA functional, with spin. DFT starts from a learned potential's guess (PET-MAD or PET-OMat) where that lies near the starting structure, and from the starting structure too where the guess goes far. A few collinear magnetic orders are tried wherever a moment survives, and the relaxation keeps the starting symmetry unless such an order lowers it. All this is at 0 K, for perfectly ordered crystals, without zero-point energy, spin–orbit coupling, a Hubbard U or long-range dispersion forces.", "caveats": ["Spin–orbit coupling, which is left out, may narrow or close this gap. In our tests on 257 tellurides, pooled over methods from PBE and r²SCAN to hybrids and G₀W₀, it took 0.2 eV off the gap in the median, and up to 0.6."]}, "values": {"volume_Å3_per_atom": 34.84, "density_g_per_cm3": 5.34, "formation_energy_eV_per_atom": -0.376, "band_gap_eV": 0.36, "least_direct_gap_eV": 0.38, "magnetic_order": "none"}, "structure": {"cell": {"a": 8.105, "b": 12.918, "c": 18.635}, "sites": [["Cs", "4a", 0.2502, 0.1114, 0.4509], ["Cs", "4a", 0.232, 0.8168, 0.3488], ["Zn", "4a", 0.0155, 0.0026, 0.1561], ["Ge", "4a", 0.0009, 0.5095, 0.8488], ["Ge", "4a", 0.2288, 0.5757, 0.5199], ["Ge", "4a", 0.2462, 0.5612, 0.175], ["Te", "4a", 0.009, 0.875, 0.5441], ["Te", "4a", 0.0133, 0.8766, 0.7589], ["Te", "4a", 0.0281, 0.122, 0.2713], ["Te", "4a", 0.0411, 0.1278, 0.0441], ["Te", "4a", 0.2361, 0.3744, 0.5412], ["Te", "4a", 0.2385, 0.3756, 0.3406], ["Te", "4a", 0.2443, 0.137, 0.6525], ["Te", "4a", 0.261, 0.3603, 0.1549]], "relaxed_in": "PBEsol", "starting_structure": "a measured one from the Crystallography Open Database", "before_relaxation": {"space_group": "P2_12_12_1", "cell": {"a": 8.134, "b": 13.114, "c": 18.826}, "sites": [["Cs", "4a", 0.2474, 0.1158, 0.4498], ["Cs", "4a", 0.2467, 0.8198, 0.3487], ["Zn", "4a", 0.0118, 0.0002, 0.1543], ["Ge", "4a", 0.004, 0.5141, 0.847], ["Ge", "4a", 0.2366, 0.57, 0.517], ["Ge", "4a", 0.2428, 0.5558, 0.1761], ["Te", "4a", 0.0087, 0.8841, 0.5472], ["Te", "4a", 0.0134, 0.8905, 0.7621], ["Te", "4a", 0.0201, 0.1203, 0.268], ["Te", "4a", 0.0296, 0.1245, 0.0426], ["Te", "4a", 0.2394, 0.3754, 0.5457], ["Te", "4a", 0.2402, 0.3736, 0.3427], ["Te", "4a", 0.2434, 0.1342, 0.6518], ["Te", "4a", 0.2457, 0.3614, 0.1473]]}}, "measured": ["Measured at an unlisted temperature: a = 8.134 Å, b = 13.114 Å and c = 18.826 Å (Morris et al., Chemistry of Materials, 2013; COD 4001808). The relaxed volume is 2.8% smaller. In the measured cell, the relaxed fractional coordinates put every atom within 0.20 Å of its measured place."], "notes_on_the_results": {"notes": ["Relaxed Cs₂ZnGe₃Te₈: space group P2_12_12_1, 56 atoms in the primitive cell, 34.84 Å³ per atom, 5.34 g/cm³", "Neighbours: Cs1 has 9 Te at 3.77 to 4.17 Å. Cs2 has 10 Te at 3.71 to 4.51 Å, 1 Cs at 4.26 Å, 1 Ge at 4.46 Å and 2 Zn at 4.53 and 4.66 Å [1 more Te at 4.77 Å]. Zn has 4 Te (1 at 2.63 and 3 at 2.65 Å) [ZnTe₄ tetrahedron, angles 99 to 117°]. Ge1, Ge2 and Ge3 have 4 Te at 2.56 to 2.65 Å [GeTe₄ tetrahedron, angles 98 to 117°]. Te1 and Te5 have 2 Ge at 2.63 to 2.65 Å (80 to 99° apart) and 3 Cs at 3.79 to 4.17 Å. Te2 and Te8 have 2 Ge at 2.62 to 2.65 Å (80 to 97° apart) and 2 Cs at 3.93 to 4.15 Å. Te3 has 1 Ge at 2.56 Å, 1 Zn at 2.65 Å (Ge–Te–Zn 96°) and 3 Cs (1 at 3.80, 1 at 3.97 and 1 at 4.51 Å). Te4 has 1 Ge at 2.58 Å, 1 Zn at 2.65 Å (Ge–Te–Zn 98°) and 3 Cs (1 at 3.85, 1 at 3.93 and 1 at 4.14 Å). Te6 has 1 Ge at 2.59 Å, 1 Zn at 2.63 Å (Ge–Te–Zn 106°) and 1 Cs at 3.99 Å. Te7 has 1 Ge at 2.58 Å, 1 Zn at 2.65 Å (Ge–Te–Zn 98°) and 2 Cs at 3.71 and 3.77 Å. The shortest Ge–Ge distance is 3.40 Å and Zn–Ge 3.87 Å.", "Formation energy: −0.376 eV per atom, from bcc Cs (space group Im-3m), hcp Zn (space group P6_3/mmc), Ge (space group Fd-3m) and trigonal Te (space group P3_121).", "Magnetism: no moments survive from a start with parallel spins.", "Band gap (PBEsol): 0.36 eV, indirect, from Γ to a point near k = (0, 0.29, 0). At their nearest, the two edges' k-points lie 0.14 Å⁻¹ apart. The least direct gap is 0.38 eV, at a point near k = (0, 0.17, 0). Spin–orbit coupling, which is left out, may narrow or close this gap. In our tests on 257 tellurides, pooled over methods from PBE and r²SCAN to hybrids and G₀W₀, it took 0.2 eV off the gap in the median, and up to 0.6. Here k is in the reciprocal axes of the conventional cell."]}, "run_times": {"this_calculation": ["The learned potential PET-MAD, first guess at the structure, which DFT may not use (56 atoms): 23 s on 4 vCPUs (AMD EPYC).", "PBEsol single point, 4 runs (56 atoms): from 60 s (6 k-points, spin-polarised) to 84 s (24 k-points) on 16 vCPUs (Intel Xeon), summing to 4.5 min.", "PBEsol single point (56 atoms, 8 k-points, light settings): 60 s on 4 vCPUs (Intel Xeon).", "PBEsol relaxation (56 atoms, 12 k-points, 11 steps): 5.6 min on 16 vCPUs (Intel Xeon).", "PBEsol single point with band energies, 2 runs (56 atoms, 12 k-points): 78 s (bands at 11 k-points) and 3.5 min (bands at 40 k-points) on 16 vCPUs.", "Together these used 4.1 vCPU-hours."]}}